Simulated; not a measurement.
{"formula": "Na5SiP3", "space_group": "P2_1/c", "property": "electric field gradients and quadrupole couplings", "method": {"name": "r²SCAN", "program": "dft", "known_error": "In our tests on 74 crystals, 83 quadrupole couplings of various elements lay typically 10% from the measured ones, and within 25% four times in five, though small ones can be far off."}, "notes": ["The gradients are for atoms at rest. Vzz is the tensor's principal value of largest size. A coupling is the size of eQVzz/h, for the isotope's tabulated quadrupole moment Q (Stone, IAEA, INDC(NDS)-0833, 2021). A site's number counts its element's sites in the structure's order.", "The remaining notes are on the crystal's structure and ground state.", "The gap in r²SCAN is typically 20 to 30% too narrow, by our tests."], "caution": "Some of these results are doubtful; see the notes after them.", "structure": {"cell": {"a": 7.892, "b": 7.275, "c": 15.196, "beta": 120.67}, "sites": [["Na", "4e", 0.0541, 0.0076, 0.2427], ["Na", "4e", 0.2434, 0.5268, 0.5811], ["Na", "4e", 0.3369, 0.6556, 0.2583], ["Na", "4e", 0.3411, 0.1633, 0.9187], ["Na", "4e", 0.4131, 0.0156, 0.5881], ["Si", "4e", 0.0109, 0.1385, 0.5834], ["P", "4e", 0.019, 0.181, 0.4348], ["P", "4e", 0.2596, 0.7422, 0.4207], ["P", "4e", 0.2972, 0.2291, 0.7212]], "relaxed_in": "r²SCAN", "starting_structure": "a calculated one from the Materials Project"}, "values": {"sites": {"Na1": {"Vzz_1e21_V_per_m2": 1.32, "asymmetry": 0.67, "Vzz_axis": "at 88° to its shortest bond (to P)", "isotope": "23Na", "quadrupole_coupling_size_MHz": 3.33, "highest_NQR_line_MHz": 1.79}, "Na2": {"Vzz_1e21_V_per_m2": -1.69, "asymmetry": 0.7, "Vzz_axis": "towards a neighbouring P", "isotope": "23Na", "quadrupole_coupling_size_MHz": 4.24, "highest_NQR_line_MHz": 2.29}, "Na3": {"Vzz_1e21_V_per_m2": 0.5, "asymmetry": 0.53, "Vzz_axis": "at 62° to its shortest bond (to P)", "isotope": "23Na", "quadrupole_coupling_size_MHz": 1.25, "highest_NQR_line_MHz": 0.652}, "Na4": {"Vzz_1e21_V_per_m2": 0.49, "asymmetry": 0.51, "Vzz_axis": "at 80° to its shortest bond (to P)", "isotope": "23Na", "quadrupole_coupling_size_MHz": 1.22, "highest_NQR_line_MHz": 0.637}, "Na5": {"Vzz_1e21_V_per_m2": -0.92, "asymmetry": 0.75, "Vzz_axis": "at 17° to its shortest bond (to P)", "isotope": "23Na", "quadrupole_coupling_size_MHz": 2.31, "highest_NQR_line_MHz": 1.26}, "Si": {"Vzz_1e21_V_per_m2": -1.5, "asymmetry": 0.94}, "P1": {"Vzz_1e21_V_per_m2": -6.71, "asymmetry": 0.74}, "P2": {"Vzz_1e21_V_per_m2": 6.11, "asymmetry": 0.32}, "P3": {"Vzz_1e21_V_per_m2": 6.21, "asymmetry": 0.15}}}, "ground_state": {"method": "r²SCAN", "program": "dft", "energy_above_hull_meV_per_atom": 0, "magnetic_order": "none"}, "notes_on_the_results": {"notes": ["Where the asymmetry is near 1, Vzz's sign and axis say little."]}, "run_times": {"this_property": ["r²SCAN single point with electric field gradients (36 atoms, 60 k-points): 17 s on 16 vCPUs (AMD EPYC)."]}}